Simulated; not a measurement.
{"subject": "A step of wet etching: the In–N bond of In(OH)F(H₂O)–NHIn(OH)₂(H₂O), attacked in water by H₃O⁺ (hydrolysis), with 3 further water molecules", "context": "The cluster is a free molecule that stands for one site of InN, with no lattice to hold it. A metal starts with at most four neighbours here, fewer than it has in many solids, and so may react far more easily than its film. Its levels include its uptake of water, which is taken to be fast, so they aren't like for like with a nonmetal's. It can take up only the case's own few waters, which it shares with any second metal, so it may still have too few. The etchant is met in acid baths. Clusters and etchants are crossed systematically, so this needn't be a workable etch, and one step's rate isn't a film's etch rate.", "cluster_smiles": "[OH][In]([OH])(<-[OH2])[NH:2][In:1]([OH])(<-[OH2])[F]", "etchant_smiles": "[OH3+:3]", "numbered_atoms": "1 is the centre, 2 leaves it, and 3 or an atom like it attacks. Protons on N, O, S and halogens are free to move, so the names are of the starting forms.", "total_charge": 1, "method": {"search": "A learned potential (OrbMol-v2), with a correction for the solvent that we fitted to DFT, searched at random for the complexes, intermediates and saddles, with protons passing directly or by way of the other molecules. It kept only paths on which the named etchant breaks the named bond, though a water may bind the centre too, and which leave the cluster's other bonds whole. So an attack by another of the molecules, on another bond or on a capping group may be faster. It also left out structures with a further bridge to a metal, which can be much lower. Most of that search ran on a quicker network that we taught to copy the potential, which then refined the lowest. A second search tried more of the waters on each metal, and other ways of sharing them and their protons, at the minima and saddles of the likelier paths, and a third did so again at those that then seemed to decide the barrier. DFT converged those that seemed clearly lower, and ωB97M-V chose among them. B3LYP-D4 binds each of a metal's ligands about 10 kJ/mol more weakly than ωB97M-V. That, and its liking for H₃O⁺, were then allowed for in choosing those forms, the paths and the side wells. All structures are closed shells, so no path by way of radicals, or of the solid's own electrons and holes, was searched.", "structures_and_vibrations": "B3LYP-D4 in PySCF, in a C-PCM continuum of water with SMD's radii (but at least 2 Å for metals), then converged the lowest candidates, followed each saddle downhill to both its ends by relaxations in short steps, and gave the vibrations, by differences of its forces. Its basis is def2-SVP on H to F, and def2-TZVP on heavier atoms without the main groups' f functions, with diffuse functions on N, chalcogens and halogens. Every structure, vibration and energy here is from DFT or beyond. ", "energies": "Final energies are single points by PySCF, in the def2-TZVPD basis with density fitting, in SMD's continuum of water at 25 °C, with SMD18's radii for Br and I and at least 2 Å for each metal. Elements past Kr have def2's scalar-relativistic core potentials, and there is no other relativity, no spin–orbit coupling and no counterpoise correction. The second continuum is C-PCM, with 1.2 times the van der Waals radii (1.32 Å for H, and at least 2.4 Å for metals) and no surface tensions. The values in a vacuum are on the same structures. There most ions with two or more negative charges don't bind their last electrons, which only the basis holds in. CCSD(T) is a composite estimate of its basis limit in a vacuum, with ωB97M-V's solvation energy added: Hartree–Fock in quadruple zeta, MP2's correlation extrapolated from triple and quadruple zeta (both by PySCF), and Psi4's DLPNO-CCSD(T) less its local MP2 in triple zeta, with its normal cut-offs, but for a tight one on pairs and looser ones on triples. The bases are jun-cc-pV(n+d)Z for H, B to F and Al to Cl, cc-pwCVnZ for the d block, and aug-cc-pwCVnZ less its highest diffuse shell for the heavier p block, with core potentials from Cu on. The d block's outer cores and the heavier p block's d shells are correlated, and other cores are frozen. On 14 small reactions of ours, the local approximation was 0.014 eV (0.6% of their mean size) from canonical CCSD(T) on average, and at most 0.04 eV (3%), and bound every complex a little too weakly.", "charges_and_bond_orders": "Charges, Wiberg's bond orders (both in intrinsic atomic orbitals) and frontier levels are ωB97M-V's in SMD. Atoms are numbered by their lines in that point's own structure, and angles are in degrees.", "free_energies": "A free energy adds to each method's energy the zero-point and thermal terms of a rigid rotor and harmonic oscillator, with Grimme's free-rotor entropy for soft modes, at 1 mol/L. Each state is the lowest arrangement that was found for it, with no symmetry number or entropy of conformers, so values are for one bond. Changes of conformer and of hydrogen bonds, the moves of protons away from an intermediate's centre or within the reactants' and products' complexes, and a metal's uptake of water are all taken to be fast.", "barriers_and_rates": "The barrier is the largest rise in free energy along the path, from the separate reactants, their complex, or any intermediate that is reached before that rise's top. B3LYP-D4, with estimated thermal terms, judges which minima off the path are so reached. But where such a minimum seemed deep enough to raise the barrier, and its way in lay within about 30 kJ/mol of that top, ωB97M-V at 25 °C settles it for all methods. Every method's barrier is along the path that is lowest by ωB97M-V, which needn't be its own lowest. Rates are Eyring's, with no tunnelling or recrossing. The continuum is that of pure water at 25 °C at every temperature, which is a rough stand-in for a hot or concentrated bath, and its own entropy is counted in the energy. Bringing molecules together costs a gas's entropy here, so a barrier from the separate reactants probably grows too fast with temperature, by roughly 15 kJ/mol in 100 K, and these rates give no reliable activation energy."}, "known_errors": "These calculations missed their check against measurements, in every method. On 31 measured rates of molecules in water, ωB97M-V's barriers are 13 kJ/mol (17%) off on average, which is over a hundredfold in rate. It orders 49 of 53 clearly different pairs of molecules' rates rightly, but its differences are about as far off as the measured ones are large. Against 19 etch rates of Si, Ge and their compounds, each taken as one site's barrier, it's 27 kJ/mol (30%) off, and orders only 16 of 21 clear pairs rightly, so it doesn't predict selectivities. Its 22 activation energies are 30 kJ/mol (51%) too low on average. No molecule tested an oxidation, fluoride's attack on Si, or any bond of Si or Ge but Si–O, and nothing tested HfO₂, ZrO₂, a low-k film or any III–V compound but AlN. For metals, ωB97M-V's barriers are 15 kJ/mol (29%) too low on average for eight exchanges on dissolved Al and Ga. Against nine etch rates of metals' oxides they are 44 (54%) too low, and order only 8 of 14 clear pairs rightly. Water's own path also runs in such a bath, so a barrier above water's doesn't mean that this etchant slows the step. In our own tests, three new searches in place of the one, with an earlier and less thorough way of following them up, moved 102 barriers by 4 kJ/mol (6%) on average, 13 of them by over 10, and by at most 26. Converging and vibrating the structures again in a triple-zeta basis on every atom moved 21 smaller cases' barriers by 1.2 kJ/mol (1.4%) on average, and by at most 4. The forces leave out the grid's response. Adding it, on a finer grid, moved 34 structures' free energies by 0.3 kJ/mol on average (0.4% of a typical barrier), and by at most 3.", "separate_reactants": {"about": "The zero of every level is the cluster alone at 1 mol/L, and the etchant together with its waters at 1 mol/L, each in the continuum. The cluster's form has NH₂(In)(In) and OH(In) in place of the named form's NH(In)(In) and OH₂(In), since none was found that is clearly lower by ωB97M-V. Its metal has taken up no more water there, so the other levels include any that it then binds.", "cluster": {"centre": "In6", "centre's_charge": 1.67, "centre's_neighbours": [{"atoms": "In6–N5", "group": "NH₂(In), which leaves", "length_ang": 2.165, "bond_order": 0.48, "charge": -1.01, "hydrogen_bonds_accepted": 0}, {"atoms": "In6–O7", "group": "OH", "length_ang": 2.083, "bond_order": 0.5, "charge": -0.91, "hydrogen_bonds_accepted": 1, "angle_from_the_leaving_atom": 106}, {"atoms": "In6–O8", "group": "OH", "length_ang": 2.049, "bond_order": 0.61, "charge": -0.99, "hydrogen_bonds_accepted": 0, "angle_from_the_leaving_atom": 118}, {"atoms": "In6–F9", "group": "F", "length_ang": 2.049, "bond_order": 0.46, "charge": -0.71, "hydrogen_bonds_accepted": 0, "angle_from_the_leaving_atom": 105}], "highest_filled_eV": -10.74, "lowest_empty_eV": -0.1, "imaginary_modes_counted_as_real_per_cm": ["30i"]}, "etchant_with_its_waters": {"molecules": "H₃O⁺ + 3 H₂O", "highest_filled_eV": -12.24, "imaginary_modes_counted_as_real_per_cm": ["30i"]}}, "mechanism": "hydrolysis, in which the metal's uptake of water isn't counted as a step of its own", "lowest_path_found": [{"point": "the reactants' complex", "molecules": "In₂H₁₅NO₈F⁺ + H₂O", "free_energy_at_25_C_kJ_per_mol": {"ωB97M-V": -77.0, "PBE0-D3(BJ)": -60.4, "r²SCAN-D4": -83.4, "LC-ωPBE-D3(BJ)": -63.8, "ωB97M-V in C-PCM": -99.8}, "energy_without_thermal_terms_by_ωB97M-V_kJ_per_mol": -164.7, "centre": "In6", "centre's_charge": 1.6, "centre's_neighbours": [{"atoms": "In6–N5", "group": "NH₂(In), which leaves", "length_ang": 2.2, "bond_order": 0.44, "charge": -1.0, "hydrogen_bonds_accepted": 0}, {"atoms": "In6–O4", "group": "OH₂", "length_ang": 2.288, "bond_order": 0.27, "charge": -0.74, "hydrogen_bonds_accepted": 0, "angle_from_the_leaving_atom": 85}, {"atoms": "In6–O8", "group": "OH", "length_ang": 2.129, "bond_order": 0.46, "charge": -0.94, "hydrogen_bonds_accepted": 1, "angle_from_the_leaving_atom": 89}, {"atoms": "In6–F9", "group": "F", "length_ang": 2.064, "bond_order": 0.44, "charge": -0.72, "hydrogen_bonds_accepted": 0, "angle_from_the_leaving_atom": 167}, {"atoms": "In6–O10", "group": "OH₂", "length_ang": 2.327, "bond_order": 0.25, "charge": -0.71, "hydrogen_bonds_accepted": 0, "angle_from_the_leaving_atom": 87}, {"atoms": "In6–O11", "group": "OH₂", "length_ang": 2.27, "bond_order": 0.28, "charge": -0.75, "hydrogen_bonds_accepted": 0, "angle_from_the_leaving_atom": 102}]}, {"point": "saddle 1", "what": "Between the two ends of its descents, In6–N5 breaks and H22 moves from O10 to N5.", "unstable_mode_per_cm": "149i", "that_mode_mostly_changes": ["N5–In6", "N5–H22"], "free_energy_at_25_C_kJ_per_mol": {"ωB97M-V": 2.7, "PBE0-D3(BJ)": 11.6, "r²SCAN-D4": -9.9, "LC-ωPBE-D3(BJ)": 15.1, "ωB97M-V in C-PCM": -12.1}, "energy_without_thermal_terms_by_ωB97M-V_kJ_per_mol": -89.1, "centre": "In6", "centre's_charge": 1.66, "centre's_neighbours": [{"atoms": "In6–N5", "group": "NH₂(In), which leaves", "length_ang": 3.015, "bond_order": 0.11, "charge": -1.01, "hydrogen_bonds_accepted": 1}, {"atoms": "In6–O4", "group": "OH", "length_ang": 2.072, "bond_order": 0.53, "charge": -0.91, "hydrogen_bonds_accepted": 1, "angle_from_the_leaving_atom": 81}, {"atoms": "In6–O8", "group": "OH₂", "length_ang": 2.193, "bond_order": 0.34, "charge": -0.75, "hydrogen_bonds_accepted": 0, "angle_from_the_leaving_atom": 102}, {"atoms": "In6–F9", "group": "F", "length_ang": 2.039, "bond_order": 0.48, "charge": -0.71, "hydrogen_bonds_accepted": 0, "angle_from_the_leaving_atom": 157}, {"atoms": "In6–O10", "group": "OH₂", "length_ang": 2.241, "bond_order": 0.29, "charge": -0.73, "hydrogen_bonds_accepted": 0, "angle_from_the_leaving_atom": 60}, {"atoms": "In6–O11", "group": "OH₂", "length_ang": 2.202, "bond_order": 0.33, "charge": -0.73, "hydrogen_bonds_accepted": 0, "angle_from_the_leaving_atom": 77}], "other_changing_bonds": [{"atoms": "N5–H22", "length_ang": 1.761, "bond_order": 0.12}]}, {"point": "the products' complex", "molecules": "InH₈O₅F + InH₉NO₄⁺", "free_energy_at_25_C_kJ_per_mol": {"ωB97M-V": -88.5, "PBE0-D3(BJ)": -70.6, "r²SCAN-D4": -99.5, "LC-ωPBE-D3(BJ)": -77.7, "ωB97M-V in C-PCM": -113.7}, "energy_without_thermal_terms_by_ωB97M-V_kJ_per_mol": -161.3, "centre": "In6", "centre's_charge": 1.61, "centre's_neighbours": [{"atoms": "In6–N5", "group": "NH₃(In), which leaves", "length_ang": 5.899, "bond_order": 0, "charge": -0.81, "hydrogen_bonds_accepted": 0}, {"atoms": "In6–O4", "group": "OH₂", "length_ang": 2.231, "bond_order": 0.3, "charge": -0.76, "hydrogen_bonds_accepted": 0}, {"atoms": "In6–O7", "group": "OH₂", "length_ang": 2.338, "bond_order": 0.23, "charge": -0.72, "hydrogen_bonds_accepted": 0}, {"atoms": "In6–O8", "group": "OH₂", "length_ang": 2.338, "bond_order": 0.24, "charge": -0.72, "hydrogen_bonds_accepted": 0}, {"atoms": "In6–F9", "group": "F", "length_ang": 2.122, "bond_order": 0.36, "charge": -0.67, "hydrogen_bonds_accepted": 1}, {"atoms": "In6–O10", "group": "OH", "length_ang": 2.099, "bond_order": 0.47, "charge": -0.89, "hydrogen_bonds_accepted": 1}, {"atoms": "In6–O11", "group": "OH", "length_ang": 2.07, "bond_order": 0.57, "charge": -1.01, "hydrogen_bonds_accepted": 0}]}], "barrier": {"at_25_C_kJ_per_mol": {"ωB97M-V": 79.6, "PBE0-D3(BJ)": 72.0, "r²SCAN-D4": 73.5, "LC-ωPBE-D3(BJ)": 78.9, "ωB97M-V in C-PCM": 87.7}, "range_over_the_methods_kJ_per_mol": 15.7, "that_range_as_percent_of_ωB97M-V's_barrier": 20, "by_ωB97M-V_it_runs": "from the reactants' complex to saddle 1", "its_parts_by_ωB97M-V_kJ_per_mol": {"energy_in_a_vacuum": 132.1, "the_continuum": -56.5, "zero_point_energy": -0.8, "thermal_enthalpy": -4.7, "minus_T_times_entropy": 9.5}, "the_same_rise_by_the_structures'_B3LYP-D4_kJ_per_mol": 74.9}, "rates": [{"celsius": 25, "barrier_by_ωB97M-V_kJ_per_mol": 79.6, "log10_of_the_rate_per_second_with_1_mol_per_L_of_etchant": {"ωB97M-V": -1.2, "PBE0-D3(BJ)": 0.2, "r²SCAN-D4": -0.1, "LC-ωPBE-D3(BJ)": -1.0, "ωB97M-V in C-PCM": -2.6}}, {"celsius": 80, "barrier_by_ωB97M-V_kJ_per_mol": 81.1, "log10_of_the_rate_per_second_with_1_mol_per_L_of_etchant": {"ωB97M-V": 0.9, "PBE0-D3(BJ)": 2.0, "r²SCAN-D4": 1.8, "LC-ωPBE-D3(BJ)": 1.0, "ωB97M-V in C-PCM": -0.3}}, {"celsius": 160, "barrier_by_ωB97M-V_kJ_per_mol": 83.3, "log10_of_the_rate_per_second_with_1_mol_per_L_of_etchant": {"ωB97M-V": 2.9, "PBE0-D3(BJ)": 3.8, "r²SCAN-D4": 3.7, "LC-ωPBE-D3(BJ)": 3.0, "ωB97M-V in C-PCM": 1.9}}], "net_reaction": {"about": "That bond's reaction with the neutral reagent, between separate molecules in the continuum with no explicit water, each at 1 mol/L but for water, which is pure. The form of [OH][In]([OH])(<-[OH2])[NH][In]([OH])(<-[OH2])[F] that is used has NH₂(In)(In) and OH(In) in place of the named form's NH(In)(In) and OH₂(In), since none was found that is clearly lower by ωB97M-V. The form of [NH2][In]([OH])([OH])<-[OH2] that is used has NH₃(In) and OH(In) in place of the named form's NH₂(In) and OH₂(In), since none was found that is clearly lower by ωB97M-V. Against eight measured equilibria, ωB97M-V's net reactions are 28 kJ/mol (109%) too favourable for the four in which HF replaces a borate's OH, and 6 (47%) off on average for the rest.", "smiles": "O + [OH][In]([OH])(<-[OH2])[NH][In]([OH])(<-[OH2])[F] >> [NH2][In]([OH])([OH])<-[OH2] + [OH][In]([OH])(<-[OH2])[F]", "free_energy_at_25_C_kJ_per_mol": {"ωB97M-V": 5.7, "PBE0-D3(BJ)": 12.4, "r²SCAN-D4": 6.8, "LC-ωPBE-D3(BJ)": 9.4, "CCSD(T)": 5.0, "ωB97M-V in C-PCM": 8.1}, "energy_without_thermal_terms_by_ωB97M-V_kJ_per_mol": 33.3}, "starts_in_the_search": 11348, "series": ["M(OH)F(H₂O)–NHM(OH)₂(H₂O), in which what changes is the element M", "In(OH)F(H₂O)–NHIn(OH)₂(H₂O) with each etchant"], "structures_ang": {"the separate cluster": ["O -2.127 -0.376 -2.647", "In -0.504 0.228 -1.556", "O 1.014 1.348 -2.352", "O -1.374 1.549 -0.029", "N 0.334 -1.330 -0.322", "In 0.811 -0.813 1.726", "O -0.385 0.831 2.179", "O 2.775 -0.462 2.188", "F 0.061 -2.357 2.845", "H -2.226 0.202 -3.419", "H 0.667 1.909 -3.063", "H -2.342 1.480 0.020", "H -1.002 1.314 0.916", "H 1.187 -1.676 -0.775", "H -0.315 -2.125 -0.310", "H 3.305 -1.244 1.970", "H 0.121 1.525 2.629"], "the reactants' complex": ["O -0.097 -2.807 -0.138", "In -1.566 -1.082 -0.351", "O -3.120 -2.412 -0.385", "O 1.127 2.374 0.258", "N -0.520 -0.011 1.193", "In 1.641 0.226 0.855", "O -3.030 0.778 -0.429", "O 1.885 -1.862 1.186", "F 3.623 0.803 0.861", "O 1.771 0.948 3.063", "O 1.806 -0.079 -1.388", "O -0.911 2.227 -1.488", "O -0.646 -0.354 -2.097", "H 0.738 -2.518 0.397", "H -3.960 -1.930 -0.435", "H 1.879 2.836 -0.147", "H 0.393 2.395 -0.422", "H -0.630 -0.513 2.079", "H -2.482 1.512 -0.797", "H -3.764 0.660 -1.053", "H 2.753 -2.173 0.890", "H 2.685 0.969 3.394", "H -0.960 0.902 1.335", "H 2.329 -0.872 -1.588", "H 0.879 -0.247 -1.776", "H -0.472 -3.576 0.319", "H -0.769 1.339 -1.919", "H -0.951 2.878 -2.205", "H -0.909 -0.810 -2.909", "H 1.278 0.401 3.698"], "saddle 1": ["O -0.379 -2.689 0.922", "In -1.457 -1.083 -0.291", "O -2.971 -2.426 -0.671", "O 1.606 -1.479 2.040", "N -1.143 0.306 1.278", "In 1.869 0.379 1.162", "O -0.001 1.510 -2.300", "O 2.294 -0.653 -0.726", "F 3.741 1.069 1.581", "O 0.786 1.423 2.823", "O 1.289 2.096 -0.089", "O -2.515 0.570 -1.643", "O 0.047 -1.069 -1.784", "H 0.434 -2.265 1.373", "H -3.625 -2.014 -1.256", "H 1.388 -1.370 2.979", "H -0.048 -3.433 0.395", "H -1.642 -0.088 2.083", "H 0.357 1.851 -3.133", "H 2.807 -0.104 -1.341", "H 1.406 -0.888 -1.213", "H -0.093 1.157 2.407", "H -1.669 1.148 1.023", "H 0.805 1.893 -0.953", "H 0.743 2.747 0.385", "H 0.105 0.516 -2.317", "H 0.834 2.394 2.791", "H -1.798 1.165 -1.960", "H -0.039 -1.797 -2.418", "H -3.131 1.134 -1.147"], "the products' complex": ["O 0.124 -1.527 1.955", "In -1.178 -2.237 0.493", "O -1.751 -4.186 0.180", "O 1.581 0.505 1.493", "N -3.090 -1.727 1.601", "In 1.345 1.578 -0.449", "O 1.134 3.561 0.770", "O 0.901 2.823 -2.377", "F 1.542 -0.205 -1.583", "O -0.737 1.427 -0.234", "O 3.330 2.154 -0.567", "O -1.768 -0.710 -0.947", "O 0.626 -2.462 -0.877", "H -0.332 -1.393 2.800", "H -1.089 -4.639 -0.363", "H 2.496 0.225 1.651", "H 0.985 -0.321 1.665", "H -3.916 -1.945 1.036", "H 0.240 3.941 0.742", "H 0.244 2.418 -2.968", "H 1.691 2.963 -2.926", "H -3.175 -2.252 2.476", "H -3.138 -0.732 1.838", "H 3.815 1.510 -1.104", "H 1.018 -1.572 -1.145", "H 1.728 4.272 0.476", "H -1.461 -0.912 -1.846", "H -1.332 0.229 -0.681", "H 1.347 -2.969 -0.469", "H -1.183 2.185 -0.640"]}, "run_times": ["search by a learned potential (OrbMol-v2) plus a model of solvation (30 atoms): 900 s on 32 vCPUs (AMD EPYC).", "convergence of saddles, with the descents to their ends, by B3LYP-D4 in C-PCM water, in PySCF, 2 runs (30 atoms): 801 to 1,070 s each on 16 vCPUs (AMD EPYC, Intel Xeon).", "relaxation of the lowest candidates by B3LYP-D4 in C-PCM water, in PySCF, 4 runs (30 atoms): 322 to 564 s each on 16 vCPUs (AMD EPYC, Intel Xeon).", "search by a learned potential (OrbMol-v2) plus a model of solvation, 10 runs (11 to 30 atoms): 42 to 697 s each on 16 vCPUs (AMD EPYC, Intel Xeon).", "vibrations by B3LYP-D4 in C-PCM water, in PySCF, 5 runs (30 atoms): 865 to 1,058 s each on 32 vCPUs (AMD EPYC).", "def2-TZVPD single points in PySCF, in four functionals in SMD water, and in ωB97M-V also in C-PCM and a vacuum, 6 runs (30 atoms): 829 to 1,192 s each on 8 vCPUs (AMD EPYC, Intel Xeon).", "relaxation of the lowest candidates by B3LYP-D4 in C-PCM water, in PySCF (17 atoms): 481 s on 8 vCPUs (AMD EPYC).", "vibrations by B3LYP-D4 in C-PCM water, in PySCF (17 atoms): 242 s on 16 vCPUs (AMD EPYC).", "relaxation of the lowest candidates by B3LYP-D4 in C-PCM water, in PySCF, 5 runs (3 to 13 atoms): 17 to 146 s each on 4 vCPUs (AMD EPYC, Intel Xeon).", "vibrations by B3LYP-D4 in C-PCM water, in PySCF, 4 runs (3 to 13 atoms): 7 to 174 s each on 4 vCPUs (AMD EPYC, Intel Xeon).", "search by a learned potential (OrbMol-v2) plus a model of solvation, 2 runs (3 to 9 atoms): 10 to 129 s each on 4 vCPUs (AMD EPYC).", "def2-TZVPD single points in PySCF, in four functionals in SMD water, and in ωB97M-V also in C-PCM and a vacuum, 5 runs (3 to 17 atoms): 18 to 519 s each on 4 vCPUs (AMD EPYC, Intel Xeon)."]}